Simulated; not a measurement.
{"step": "H2* → 2 H*", "face": "TiSi(210)", "about": "Part of a network of reactions for the thermal atomic layer deposition of TiSi on itself. The slab was cut from the crystal at rev-vdW-DF2's lattice (a = 6.520, b = 3.632, c = 4.994 Å), and is 8.2 Å thick, with its lowest 56% of atoms held and Si outermost. In rev-vdW-DF2 it had the lowest surface energy of 38 endings of 9 low-index faces that aren't polar, each in its smallest cell, at chemical potentials midway between those of the film's equilibria with its two neighbouring solids. In rev-vdW-DF2's tests of this slab with Cl, CO and an adatom, a finer k-mesh than the energies' moved an energy of adsorption by up to 0.005 eV (0.3%), a wider cell (where the site was the same) by 0.006 eV (0.4%), and more held layers by 0.03 eV (1.6%), where the percentages are of those energies' mean size.", "method": "Plane-wave PAW DFT in our DFT code. rev-vdW-DF2 made the structures and vibrations, from starts that learned potentials proposed, and r²SCAN+rVV10, optB88-vdW and RPBE are single points on those structures. optB88-vdW is close kin to rev-vdW-DF2, so their agreement shows little, and RPBE has no dispersion, so it binds large fragments too weakly. A star marks what is adsorbed. Each fragment is alone in its cell on a clean face, where a film that grows is crowded and rough. Energies are electronic, with no zero-point energy unless they say so. The slab is Ti32Si32, with its lowest 36 atoms held, in a cell of 0.97 nm² by 22.5 Å, with a dipole correction. Its k-mesh is 2×2 shifted for structures and 3×3 shifted for energies, which are extrapolated from a Gaussian smearing of 0.2 eV. Each energy had a search for lower electronic states. rev-vdW-DF2's also tested for a magnet, and the other methods have spin only where it found one. Wavenumbers are with the slab held still, so by the reduced mass the stretch of a bond to one of its atoms is too low, by up to about half where that atom is much the lighter. Reactants and products are each at their lowest found, and apart, from runs that aren't among those timed here. For a metal complex that any cycle doses, a whole silane, H2, O2, O3 and N2O, that is only among the forms in which it lands from the gas. Free molecules and solids were relaxed in rev-vdW-DF2 too, in cells and meshes of their own, and each method has one cutoff for them and the slab. Atoms count as bonded within 1.22 times the sum of their covalent radii plus 0.1 Å, and hollows of different stacking aren't told apart.", "search": "The learned potential PET-MAD began 18 scans and 40 guesses with the bonds half made, and refined the lowest, which it also tried at 24 other places. Another learned potential climbed from 32 copies of the lowest tops. DFT tried 4 of the lowest paths, and a lower one may exist. Moves between sites and conformers are taken to be faster than the step. One calculator jumped between all these structures, which is the likely cause of any warning on its trajectory's energy.", "known_errors": ["Against 15 barriers of small molecules on Ru, Rh, Ir and NiAl, derived from measurements (three are those of functionals that match molecular beams, one of them RPBE), the mean absolute error was 0.41 eV (46% of the mean size) in rev-vdW-DF2, 0.50 (55%) in r²SCAN+rVV10, 0.35 (39%) in optB88-vdW and 0.16 (18%) in RPBE. On average rev-vdW-DF2 put the 7 from the gas 0.56 eV (77%) too low, the 5 splittings on the surface 0.29 eV (31%) too low and the 3 recombinations 0.28 eV (22%) too high. In rev-vdW-DF2, 29 differences between them of over 0.2 eV (0.87 on average) were 58% off, and 86% had the right sign. So rev-vdW-DF2 missed our pass mark (0.2 eV and 25%, with differences under 50% off and 85% right in sign). RPBE met it. Trends between faces are barely tested. No measured case had a halogen, a precursor or a large ligand, or was on Mo or a silicide.", "A random 162 steps were searched again on PET-MAD alone, about three times as hard and from another seed. In rev-vdW-DF2 its top was over 0.1 eV lower (about 14% of a typical barrier) in 24, and that much higher in 11. Only 10 of the lower ones were converged saddles that lead to the products, and those were at most 0.5 eV lower.", "As a test of the program alone, VASP made r²SCAN+rVV10 single points on the same structures for 1099 steps of smaller fragments without spin. Its barriers differed from our DFT code's by a mean 0.004 eV (0.6% of their mean size), and by at most 0.03."], "outcome": "The top is a saddle that was converged on DFT's forces, with a negative curvature along its mode. DFT relaxations from its two sides gave the structures before and after it. Those could stop at 0.05 eV/Å, so either may be a shelf and no true minimum.", "top_above_the_reactants_eV": {"rev-vdW-DF2": 0.64, "r²SCAN+rVV10": 0.65, "optB88-vdW": 0.67, "RPBE": 0.71, "range": "0.07 eV, 10% of their mean size (0.03 eV without RPBE)"}, "top_above_the_free_molecule_eV": {"rev-vdW-DF2": 0.25, "r²SCAN+rVV10": 0.23, "optB88-vdW": 0.31, "RPBE": 0.54, "range": "0.31 eV, 93% of their mean size (0.08 eV without RPBE)", "signs": "agree"}, "reaction_energy_eV": {"rev-vdW-DF2": -0.11, "r²SCAN+rVV10": -0.14, "optB88-vdW": -0.07, "RPBE": 0.01, "range": "0.15 eV, of values near zero (0.07 eV without RPBE)", "signs": "too near zero to tell"}, "rates": {"about": "By transition-state theory, at kT/h over the highest in free energy of the top and the two sides, with no tunnelling, diffusion or count of equivalent paths. Where two fragments meet, a constant is per site, and is to be multiplied by both coverages. The adsorbate's atoms vibrate harmonically on a rigid slab, with imaginary modes and those under 50 cm⁻¹ raised to that, which understates the entropy of what is loosely bound.", "°C": [200, 300, 400], "forward": {"rev-vdW-DF2_zero_point_change_to_the_top_eV": -0.14, "rev-vdW-DF2_prefactor_over_the_top_at_300_°C_per_s": "6.4e+12", "log10_rate_constant_per_s": {"rev-vdW-DF2": [7.4, 8.4, 9.1], "r²SCAN+rVV10": [7.3, 8.3, 9.0], "optB88-vdW": [7.1, 8.1, 8.8], "RPBE": [6.7, 7.8, 8.6], "range": [0.7, 0.6, 0.5], "range_without_RPBE": [0.3, 0.3, 0.3]}}, "backward": {"rev-vdW-DF2_zero_point_change_to_the_top_eV": -0.09, "rev-vdW-DF2_prefactor_over_the_top_at_300_°C_per_s": "2.4e+13", "log10_rate_constant_per_s": {"rev-vdW-DF2": [6.3, 7.6, 8.5], "r²SCAN+rVV10": [5.8, 7.2, 8.2], "optB88-vdW": [6.3, 7.6, 8.6], "RPBE": [6.8, 8.0, 8.9], "range": [1.0, 0.8, 0.7], "range_without_RPBE": [0.5, 0.4, 0.4]}}, "from_the_gas": {"about": "Of an ideal gas that is trapped at every collision, and then either leaves or takes this step, on 15 sites a nm².", "collisions_per_site_and_s_at_10_Pa": [57000.0, 52000.0, 48000.0], "log10_chance_per_collision": {"rev-vdW-DF2": [-3.9, -3.5, -3.1], "r²SCAN+rVV10": [-3.7, -3.3, -3.0], "optB88-vdW": [-4.5, -4.0, -3.6], "RPBE": [-7.0, -6.0, -5.3], "range": [3.3, 2.7, 2.3], "range_without_RPBE": [0.8, 0.7, 0.6]}}}, "in_rev-vdW-DF2": {"apart": {"H2*": "H to 1 Ti (×2)", "H*": "H to 1 Si and 2 Ti"}, "along_the_path": {"before": {"eV_against_the_top_on_the_structures_mesh": -0.65, "parting_H1–H2_Å": 0.8, "bonded": "H to 1 Ti (×2)"}, "top": {"eV_against_the_top_on_the_structures_mesh": 0.0, "parting_H1–H2_Å": 1.36, "bonded": "H to 2 Ti; H to 1 Ti"}, "after": {"eV_against_the_top_on_the_structures_mesh": -0.41, "parting_H1–H2_Å": 2.99, "bonded": "H to 2 Ti; H to 1 Si and 1 Ti"}}, "at_the_top": {"bonds_to_the_slab_Å": {"H1–Ti(s)": [1.82, 2.11], "H2–Ti(s)": [1.77]}, "bader_charge_e": -0.64, "bader_charges_e": {"H1": -0.31, "H2": -0.33}, "work_function_eV": {"clean": 4.59, "with_it": 4.83}, "d_band_centre_of_the_bonded_atoms_when_clean_eV": 1.05, "largest_move_of_a_slab_atom_Å": 0.13, "wavenumbers_cm-1": "867i 291 401 564 1394 1539", "structure_Å": "H1 0.00 0.00 0.62; H2 -1.06 0.42 1.36; Ti(s) 1.53 -0.27 -0.80; Ti(s) -1.22 0.96 -0.32"}}, "run_times": ["a search for a fragment's poses with the learned potential PET-MAD (66 atoms): 239 s on 16 vCPUs (Intel Xeon).", "a search for a step's saddles with the learned potential PET-MAD (66 atoms): 518 s on 16 vCPUs (AMD EPYC).", "rev-vdW-DF2 search for a saddle and its ends in our DFT code, with the learned potential PET-MAD choosing the steps, 2 runs (66 atoms): 238 to 579 s each on 16 vCPUs (AMD EPYC).", "rev-vdW-DF2 relaxation of a slab in our DFT code (64 atoms): 52 s on 16 vCPUs (Intel Xeon).", "rev-vdW-DF2 single point on a slab in our DFT code, with a search for lower electronic states, 3 runs (64 to 66 atoms): 15 to 301 s each on 16 vCPUs (AMD EPYC, Intel Xeon).", "r²SCAN+rVV10 single point on a slab in our DFT code, with a search for lower electronic states, 2 runs (64 to 66 atoms): 181 to 273 s each on 16 vCPUs (Intel Xeon).", "optB88-vdW single point on a slab in our DFT code, with a search for lower electronic states, 2 runs (64 to 66 atoms): 37 to 81 s each on 16 vCPUs (Intel Xeon).", "RPBE single point on a slab in our DFT code, with a search for lower electronic states, 2 runs (64 to 66 atoms): 58 to 95 s each on 16 vCPUs (Intel Xeon).", "searches for saddles and their ends with a learned potential, and not DFT (66 atoms): 14 s on one shared H100.", "rev-vdW-DF2 force constants of an adsorbate by finite differences in our DFT code (66 atoms): 252 s on 16 vCPUs (Intel Xeon)."]}